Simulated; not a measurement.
{"formula": "C6H16F2N2O6SU", "space_group": "P-1", "property": "electric field gradients and quadrupole couplings", "method": {"name": "r²SCAN+rVV10", "program": "dft", "known_error": "In our tests on 74 crystals, 83 quadrupole couplings of various elements lay typically 10% from the measured ones, and within 25% four times in five, though small ones can be far off."}, "notes": ["The gradients are for atoms at rest. Vzz is the tensor's principal value of largest size. A coupling is the size of eQVzz/h, for the isotope's tabulated quadrupole moment Q (Stone, IAEA, INDC(NDS)-0833, 2021). A site's number counts its element's sites in the structure's order. The gradients are calculated with harder PAW data than usual, which can change the gradients at elements other than U by about a tenth.", "Spin–orbit coupling is left out, which can move the gradients at and beside U. In our tests it moved some heavy elements' by next to nothing, and Bi's in Bi₂Se₃ by over half.", "Our tests had no ²H, and no ¹⁴N in a molecule. Where water or a CH₃, NH₃ or NH₄ group turns, a measured coupling is an average, and can be far smaller.", "The remaining notes are on the crystal's structure and ground state.", "The gap in r²SCAN+rVV10 is typically 20 to 30% too narrow, by our tests.", "With spin–orbit coupling a gap in r²SCAN+rVV10 is usually too narrow, so it needn't be nearer the real one than the gap without."], "caution": "Some of these results are doubtful; see the notes after them.", "structure": {"cell": {"a": 6.823, "b": 9.692, "c": 9.899, "alpha": 72.86, "beta": 86.17, "gamma": 78.25}, "sites": [["N", "2i", 0.0051, 0.1128, 0.3214], ["N", "2i", 0.1499, 0.6275, 0.2668], ["H", "2i", 0.0174, 0.0155, 0.1589], ["H", "2i", 0.015, 0.7828, 0.6653], ["H", "2i", 0.0798, 0.54, 0.3125], ["H", "2i", 0.1018, 0.9406, 0.6199], ["H", "2i", 0.1135, 0.3196, 0.1113], ["H", "2i", 0.0888, 0.7099, 0.3124], ["H", "2i", 0.1307, 0.1505, 0.8917], ["H", "2i", 0.1505, 0.5701, 0.0811], ["H", "2i", 0.1432, 0.0556, 0.3593], ["H", "2i", 0.2013, 0.3207, 0.866], ["H", "2i", 0.2357, 0.8721, 0.0636], ["H", "2i", 0.2846, 0.1574, 0.1104], ["H", "2i", 0.2777, 0.7018, 0.8435], ["H", "2i", 0.3009, 0.5923, 0.2893], ["H", "2i", 0.3324, 0.8782, 0.8151], ["H", "2i", 0.4169, 0.7158, 0.0609], ["U", "2i", 0.3998, 0.1982, 0.5373], ["C", "2i", 0.0173, 0.8726, 0.8315], ["C", "2i", 0.098, 0.2515, 0.9245], ["C", "2i", 0.1183, 0.6727, 0.111], ["C", "2i", 0.1317, 0.2169, 0.0826], ["C", "2i", 0.2344, 0.8041, 0.8734], ["C", "2i", 0.2628, 0.7703, 0.0323], ["O", "2i", 0.0887, 0.5899, 0.693], ["O", "2i", 0.2533, 0.4341, 0.5544], ["O", "2i", 0.3294, 0.2629, 0.3561], ["O", "2i", 0.3334, 0.673, 0.517], ["O", "2i", 0.44, 0.4781, 0.7335], ["O", "2i", 0.5126, 0.8738, 0.2848], ["S", "2i", 0.2818, 0.5427, 0.629], ["F", "2i", 0.0928, 0.1705, 0.6131], ["F", "2i", 0.3272, 0.969, 0.5192]], "relaxed_in": "r²SCAN+rVV10", "starting_structure": "a measured one from the Crystallography Open Database"}, "values": {"sites": {"N1": {"Vzz_1e21_V_per_m2": 1.87, "asymmetry": 0.67, "isotope": "14N", "quadrupole_coupling_size_MHz": 0.924, "highest_NQR_line_MHz": 0.849}, "N2": {"Vzz_1e21_V_per_m2": 2.17, "asymmetry": 0.23, "isotope": "14N", "quadrupole_coupling_size_MHz": 1.07, "highest_NQR_line_MHz": 0.868}, "H1": {"Vzz_1e21_V_per_m2": 2.57, "asymmetry": 0.06, "isotope": "2H", "quadrupole_coupling_size_MHz": 0.178, "highest_NQR_line_MHz": 0.136}, "H2": {"Vzz_1e21_V_per_m2": 2.37, "asymmetry": 0.02, "isotope": "2H", "quadrupole_coupling_size_MHz": 0.164, "highest_NQR_line_MHz": 0.124}, "H3": {"Vzz_1e21_V_per_m2": 2.69, "asymmetry": 0.01, "isotope": "2H", "quadrupole_coupling_size_MHz": 0.186, "highest_NQR_line_MHz": 0.14}, "H4": {"Vzz_1e21_V_per_m2": 2.74, "asymmetry": 0.08, "isotope": "2H", "quadrupole_coupling_size_MHz": 0.189, "highest_NQR_line_MHz": 0.146}, "H5": {"Vzz_1e21_V_per_m2": 2.58, "asymmetry": 0.04, "isotope": "2H", "quadrupole_coupling_size_MHz": 0.178, "highest_NQR_line_MHz": 0.135}, "H6": {"Vzz_1e21_V_per_m2": 2.63, "asymmetry": 0.04, "isotope": "2H", "quadrupole_coupling_size_MHz": 0.182, "highest_NQR_line_MHz": 0.138}, "H7": {"Vzz_1e21_V_per_m2": 2.6, "asymmetry": 0.04, "isotope": "2H", "quadrupole_coupling_size_MHz": 0.179, "highest_NQR_line_MHz": 0.136}, "H8": {"Vzz_1e21_V_per_m2": 2.52, "asymmetry": 0.07, "isotope": "2H", "quadrupole_coupling_size_MHz": 0.174, "highest_NQR_line_MHz": 0.133}, "H9": {"Vzz_1e21_V_per_m2": 2.97, "asymmetry": 0.03, "isotope": "2H", "quadrupole_coupling_size_MHz": 0.206, "highest_NQR_line_MHz": 0.156}, "H10": {"Vzz_1e21_V_per_m2": 2.59, "asymmetry": 0.04, "isotope": "2H", "quadrupole_coupling_size_MHz": 0.179, "highest_NQR_line_MHz": 0.136}, "H11": {"Vzz_1e21_V_per_m2": 2.61, "asymmetry": 0.04, "isotope": "2H", "quadrupole_coupling_size_MHz": 0.181, "highest_NQR_line_MHz": 0.137}, "H12": {"Vzz_1e21_V_per_m2": 2.6, "asymmetry": 0.04, "isotope": "2H", "quadrupole_coupling_size_MHz": 0.18, "highest_NQR_line_MHz": 0.137}, "H13": {"Vzz_1e21_V_per_m2": 2.53, "asymmetry": 0.04, "isotope": "2H", "quadrupole_coupling_size_MHz": 0.175, "highest_NQR_line_MHz": 0.133}, "H14": {"Vzz_1e21_V_per_m2": 2.52, "asymmetry": 0.04, "isotope": "2H", "quadrupole_coupling_size_MHz": 0.174, "highest_NQR_line_MHz": 0.132}, "H15": {"Vzz_1e21_V_per_m2": 2.59, "asymmetry": 0.04, "isotope": "2H", "quadrupole_coupling_size_MHz": 0.179, "highest_NQR_line_MHz": 0.136}, "H16": {"Vzz_1e21_V_per_m2": 2.6, "asymmetry": 0.03, "isotope": "2H", "quadrupole_coupling_size_MHz": 0.18, "highest_NQR_line_MHz": 0.136}, "U": {"Vzz_1e21_V_per_m2": 98.4, "asymmetry": 0.25, "Vzz_axis": "towards a neighbouring O"}, "C1": {"Vzz_1e21_V_per_m2": 3.89, "asymmetry": 0.05}, "C2": {"Vzz_1e21_V_per_m2": -0.88, "asymmetry": 0.66}, "C3": {"Vzz_1e21_V_per_m2": 3.58, "asymmetry": 0.03}, "C4": {"Vzz_1e21_V_per_m2": -0.76, "asymmetry": 0.96}, "C5": {"Vzz_1e21_V_per_m2": -0.89, "asymmetry": 0.86}, "C6": {"Vzz_1e21_V_per_m2": -0.87, "asymmetry": 0.55}, "O1": {"Vzz_1e21_V_per_m2": 12.8, "asymmetry": 0.17, "isotope": "17O", "quadrupole_coupling_size_MHz": 7.95, "highest_NQR_line_MHz": 2.37}, "O2": {"Vzz_1e21_V_per_m2": 13.6, "asymmetry": 0.02, "isotope": "17O", "quadrupole_coupling_size_MHz": 8.39, "highest_NQR_line_MHz": 2.52}, "O3": {"Vzz_1e21_V_per_m2": 0.56, "asymmetry": 0.9, "isotope": "17O", "quadrupole_coupling_size_MHz": 0.348, "highest_NQR_line_MHz": 0.094}, "O4": {"Vzz_1e21_V_per_m2": 13.5, "asymmetry": 0.02, "isotope": "17O", "quadrupole_coupling_size_MHz": 8.38, "highest_NQR_line_MHz": 2.51}, "O5": {"Vzz_1e21_V_per_m2": 12.6, "asymmetry": 0.05, "isotope": "17O", "quadrupole_coupling_size_MHz": 7.81, "highest_NQR_line_MHz": 2.34}, "O6": {"Vzz_1e21_V_per_m2": 0.65, "asymmetry": 0.87, "isotope": "17O", "quadrupole_coupling_size_MHz": 0.404, "highest_NQR_line_MHz": 0.109}, "S": {"Vzz_1e21_V_per_m2": -2.84, "asymmetry": 0.59, "isotope": "33S", "quadrupole_coupling_size_MHz": 4.76, "highest_NQR_line_MHz": 2.51}, "F1": {"Vzz_1e21_V_per_m2": 3.87, "asymmetry": 0.67}, "F2": {"Vzz_1e21_V_per_m2": -3.24, "asymmetry": 0.82}}}, "ground_state": {"method": "r²SCAN+rVV10", "program": "dft", "energy_above_hull_meV_per_atom": 84, "magnetic_order": "none"}, "notes_on_the_results": {"notes": ["Where the asymmetry is near 1, Vzz's sign and axis say little."]}, "run_times": {"this_property": ["r²SCAN+rVV10 single point with electric field gradients (68 atoms, 72 k-points, 800 eV cutoff): 2.8 min on 16 vCPUs (AMD EPYC)."]}}